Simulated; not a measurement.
{"formula": "RhPt6Au", "space_group": "C2/m", "property": "Mössbauer parameters", "of": {"nucleus": "197Au"}, "method": {"name": "r²SCAN", "program": "dft", "known_error": "Those of linear gold(I) were 11 to 38% too small, and those of square-planar gold(III) up to 1.9 mm/s off, most of all where the measured one is near zero. These runs use the DFT code's usual PAW data, as the ground state did."}, "notes": ["The hyperfine field rests on the calculated magnetic order, leaves out its orbital and dipolar parts, which can be as large, and isn't given as a value. It has hardly been tested at this nucleus, and may be several times off.", "Spin–orbit coupling is left out, which can move the gradients at and beside Pt and Au. In our tests it moved some heavy elements' by next to nothing, and Bi's in Bi₂Se₃ by over half.", "The gradients are those of the magnetic state, whose order, uneven filling of the orbitals or slight distortion can give a site a gradient or an asymmetry that the structure's symmetry forbids.", "The remaining notes are on the crystal's structure and ground state.", "The magnetic orders were compared without spin–orbit coupling, which is strong on Rh, and can change which is lowest.", "r²SCAN can give a metal moments that are too large, or that the real one lacks, and can choose the wrong order."], "structure": {"cell": {"a": 8.846, "b": 3.925, "c": 7.952, "beta": 116.63}, "sites": [["Rh", "2a", 0, 0, 0], ["Pt", "4i", 0.2475, 0, 0.3708], ["Pt", "4i", 0.25, 0, 0.8779], ["Pt", "4i", 0.4991, 0, 0.7575], ["Au", "2c", 0, 0, 0.5]], "relaxed_in": "r²SCAN", "starting_structure": "a calculated one from the Alexandria database"}, "values": {"sites": {"Au": {"isomer_shift_mm_per_s": null, "quadrupole_splitting_mm_per_s": 0.1, "Vzz_1e21_V_per_m2": 0.83, "asymmetry": 0.73, "Vzz_axis": "along b", "contact_hyperfine_field_T": null}}}, "ground_state": {"method": "r²SCAN", "program": "dft", "energy_above_hull_meV_per_atom": 38, "magnetic_order": "ferromagnetic"}, "notes_on_the_results": {"notes": ["The parameters are for atoms at rest. Velocities are for the γ ray of 77.3 keV. The splitting has the sign of eQVzz, for the ground level's tabulated quadrupole moment Q of +547 mb (Stone, IAEA, INDC(NDS)-0833, 2021).", "At Au the isomer shift comes out as +0.01 mm/s.", "At Au, a coarser mesh of k-points changes the quadrupole splitting by 0.01 mm/s.", "At Au the calculation gives a contact hyperfine field of −39.9 T, counted as positive along the crystal's net spin moment.", "By Löwdin's projections in the DFT code, Au's d orbitals hold 9.65 electrons, and dxy + dx²−y² − (dxz + dyz)/2 − dz² is −0.01, with z along the axis of Vzz. These counts move charge from anions to cations, so they compare only between sites with like neighbours, and to about 0.03 electron. A positive imbalance makes Vzz more positive, but uneven p orbitals, which aren't counted, often outweigh it.", "The isomer shift is against a source in Pt, from the density at the nucleus by a straight line that is fitted to the measured shifts of 12 sites. It misses those by nearly a fifth of their range, so the shift isn't given as a value."]}, "run_times": {"this_property": ["r²SCAN single point with electric field gradients (8 atoms, 3,630 k-points, spin-polarised): 2.4 min on 16 vCPUs (Intel Xeon).", "r²SCAN single point with electric field gradients on a coarser k-mesh as a check (8 atoms, 1,728 k-points, spin-polarised): 2.0 min on 16 vCPUs (Intel Xeon).", "r²SCAN single point (8 atoms, 810 k-points, spin-polarised): 1.8 min on 16 vCPUs (Intel Xeon).", "Together these used 99 vCPU-minutes."]}}